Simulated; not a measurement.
{"formula": "Be2C", "space_group": "Fm-3m", "property": "relaxed structure and ground state", "method": {"name": "r²SCAN0", "program": "dft", "in_general": "The crystal is relaxed with density functional theory in a plane-wave PAW code, using r²SCAN0, a hybrid of r²SCAN with a quarter of exact exchange, with spin. DFT starts from a learned potential's guess (PET-MAD or PET-OMat) where that lies near the starting structure, and from the starting structure too where the guess goes far. A few collinear magnetic orders are tried wherever a moment survives, and the relaxation keeps the starting symmetry unless such an order lowers it. All this is at 0 K, for perfectly ordered crystals, without zero-point energy, spin–orbit coupling, a Hubbard U or long-range dispersion forces. Here r²SCAN relaxes each crystal first and searches its magnetic orders. r²SCAN0 then relaxes it again on a coarser k-mesh, and its energy is corrected to the usual mesh by the change that r²SCAN shows between the two. In HSE06, where we tested it, that leaves an error of about 2 meV per atom in an insulator, and up to 20 in a metal. Where both functionals give a crystal no moments and a gap of over 0.15 eV, and r²SCAN shows that the coarser mesh displaces its structure, that is corrected in the same way."}, "structure": {"cell": {"a": 4.304}, "sites": [["Be", "8c", 0.25, 0.25, 0.25], ["C", "4a", 0, 0, 0]], "relaxed_in": "r²SCAN0", "starting_structure": "a measured one from the Crystallography Open Database", "before_relaxation": {"space_group": "Fm-3m", "cell": {"a": 4.33}, "sites": [["Be", "8c", 0.25, 0.25, 0.25], ["C", "4a", 0, 0, 0]]}}, "values": {"volume_Å3_per_atom": 6.65, "density_g_per_cm3": 2.5, "formation_energy_eV_per_atom": -0.322, "band_gap_eV": 2.82, "least_direct_gap_eV": 6.16, "magnetic_order": "none"}, "measured": ["Measured at an unlisted temperature: a = 4.330 Å (Wyckoff, Crystal Structures, volume 1, 1963; COD 9009053). The relaxed volume is 1.8% smaller."], "notes_on_the_results": {"notes": ["Relaxed Be₂C: space group Fm-3m, 3 atoms in the primitive cell, 6.65 Å³ per atom, 2.50 g/cm³", "Neighbours: Be has 4 C at 1.86 Å [BeC₄ tetrahedron]. C has 8 Be at 1.86 Å [CBe₈ cube]. The shortest Be–Be distance is 2.15 Å.", "Formation energy: −0.322 eV per atom, from hcp Be (space group P6_3/mmc) and graphite (space group P6_3/mmc).", "Magnetism: no moments.", "r²SCAN had relaxed the crystal to 6.72 Å³ per atom.", "Band gap (r²SCAN0): 2.82 eV, indirect, from Γ to X. The least direct gap is 6.16 eV, at Γ. On this structure r²SCAN's gap is 1.54 eV, and its least direct gap is 4.67 eV."]}, "run_times": {"this_calculation": ["r²SCAN single point, 4 runs (3 atoms): from 1 s (432 k-points, spin-polarised) to 1 s (6×6×6 k-mesh) on 4 vCPUs (AMD EPYC), summing to 4 s.", "r²SCAN relaxation (3 atoms, 432 k-points, 4 steps): 2 s on 4 vCPUs (AMD EPYC).", "r²SCAN0 relaxation (3 atoms, 6×6×6 k-mesh, 4 steps): 5 s on 16 vCPUs (AMD EPYC).", "r²SCAN single point with band energies, 4 runs (3 atoms, 432 k-points): from 1 s (bands at 108 k-points) to 1 s (bands at 11 k-points) on 4 vCPUs (AMD EPYC), summing to 4 s.", "r²SCAN0 single point with band energies (3 atoms, 432 k-points, bands at 1 k-point): 10 s on 16 vCPUs (AMD EPYC).", "Together these used 4.7 vCPU-minutes."]}}